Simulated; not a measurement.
{"material": "amorphous TeO₂", "defect": "N in place of O", "method": "These results are calculated by density functional theory, in the hybrid HSE06 unless a key names another functional. The film is modelled by 6 periodic cells, with no surface, which were chosen from 8 for a low energy and a wide gap. First the learned potential PET-MAD-S 1.6 quenched them from the melt at about 50 K/ps, with springs to keep hot anions from pairing. r²SCAN then aged each by keeping whichever of over 100 local disturbances lowered it, and r²SCAN+rVV10 relaxed it to zero stress. Plain r²SCAN then relaxed its atoms once more. Each site is a random O atom of a cell. The film only relaxes about the defect, and isn't melted or annealed with it, so an impurity that was there during growth may be bonded otherwise. Our plane-wave PAW DFT code relaxed each charge at fixed volume and spin, first in r²SCAN (500 eV) from distorted starts and from the neighbouring charges' structures, and then in HSE06 (450 eV) from the best of those, at Γ. Spin–orbit coupling and zero-point motion are left out. Charged cells have Kumagai and Oba's correction, and vertical levels that of Gake et al., both in our own code, with the film's dielectric constants from perturbation theory in r²SCAN, at Γ in one to three of its cells.", "known_error": "In our tests, mostly on vacancies, H and main-group guests in oxides and nitrides, a site's thermodynamic level in HSE06 moved by 0.05 eV in VASP at the same structures (root mean square), by 0.2 in a cell four times as large, and by 0.2 with 60% more starts, which moved a mean of six sites by 0.1. Most hardly moved, and a few by 1 eV or more. Those starts moved HSE06's vertical levels by 0.4 eV, and formation energies in both HSE06 and r²SCAN by 0.2, apart from two sites in Si₃N₄. Where we compared them, HSE06's gaps of such cells lay from about 1.5 eV under measured ones (SiO₂ and AlN) to about 1 over (Nb₂O₅), so whether a level near an edge is in a real film's gap isn't settled.", "check_against_measurements": "In HSE06, eleven vertical levels in amorphous oxides were 0.9 eV from measured absorption, photoemission and detrapping energies (root mean square), which misses our bar of 0.6, though an absorption also has the attraction that these leave out. The error in a change was 1.2 eV, against 2.1 for predicting none. HSE06's thermodynamic levels in two silicate glasses failed against redox potentials in melts: under 80% of pairs were in order, and changes were worse than predicting none. A melt compensates each charge and these cells don't, and the errors follow the defect's charge, by about 1 eV for each unit.", "definitions": "A level is the Fermi level at which two relaxed charges are equal in energy, whatever barrier lies between them. A vertical level keeps the atoms of its first charge, and has no attraction between electron and hole. Each method's edges are its own highest filled and lowest empty levels of the same cell with nothing added. They can be tail states, and they and the film's own traps can lie on the miscoordinated atoms that a fast quench leaves. U is the level at which a charge gains an electron less that at which it loses one. It is given only at sites where every carrier is on or beside the defect, so its mean needn't be the difference of the mean levels. A carrier counts as spread if under about half of it lies in a sphere of 15 atoms' volume. So small a cell can't hold a shallow, hydrogen-like state. A state with no unpaired electron is spin-restricted. Each method has its own state of each charge, which is the lowest that it found, except that one with a spread carrier has to be 0.7 eV lower to count, and one with a carrier trapped elsewhere 0.5 eV. Charges that weren't tried can be lower, as the film itself can trap further carriers. A bond is any contact within 0.45 Å of the covalent radii's sum that no third atom bridges at over 80°. Formation energies have the Fermi level at the method's own valence edge, and exchange atoms with N₂ molecules and O₂ molecules. They leave out what the glass itself gained, where undoing the defect shows a gain. An atom's spin or share is that in its Voronoi cell.", "charges_tried": ["+1", "0", "−1"], "site": "2 of 6", "place_angstrom": [6.24, 4.85, 7.01], "bonds_of_the_O_that_was_there_in_r2scan": "Te at 1.89, Te at 2.12 Å", "the_host_cells_atoms_by_number_of_bonds_in_r2scan": {"O": {"1": 3, "2": 61, "3": 4}, "Te": {"3": 4, "4": 23, "5": 7}}, "structure_before_relaxing_made_from_the_r2scan_host": {"lattice_angstrom": [[11.875, -0.274, -0.096], [-0.276, 11.321, -0.369], [-0.094, -0.368, 12.148]], "positions_angstrom": {"O1": [9.17, 8.44, 3.34], "O2": [10.8, 4.76, 4.4], "O3": [7.98, 9.29, 10.76], "O4": [1.72, 1.35, 4.71], "O5": [10.44, 8.82, 9.7], "O6": [8.08, 7.05, 5.63], "O7": [1.74, 7.91, 6.35], "O8": [5.51, 1.97, 8.51], "O9": [10.52, 5.66, -0.03], "O10": [5.07, 6.72, 0.19], "O11": [6.28, 2.93, 11.0], "O12": [9.37, 10.06, 1.0], "O13": [4.17, 10.46, 2.33], "O14": [7.7, 7.61, 0.22], "O15": [1.58, 10.62, 2.7], "O16": [9.9, 0.14, 11.17], "O17": [0.99, 3.22, 6.39], "O18": [2.23, 3.52, 2.5], "O19": [8.88, -0.44, 8.78], "O20": [7.36, 4.9, 0.74], "O21": [0.76, 5.77, 2.8], "O22": [0.25, 9.66, 0.37], "O23": [8.53, 2.53, 0.25], "O24": [11.3, 3.49, 1.81], "O25": [9.16, 2.51, 4.29], "O26": [6.37, 0.88, 1.3], "O27": [0.35, 1.1, 0.58], "O28": [8.55, 2.21, 9.59], "O29": [0.3, 5.45, 7.47], "O30": [3.61, 11.14, 4.86], "O31": [8.28, 4.85, 3.25], "O32": [1.96, 0.86, 10.49], "O33": [6.3, 7.31, 8.41], "O34": [2.4, 10.84, -0.3], "O35": [9.06, -0.07, 3.71], "O36": [5.52, 9.55, 0.29], "O37": [9.56, 2.47, 6.93], "O38": [11.2, 7.95, 7.11], "O39": [9.17, 9.71, 5.78], "O40": [3.91, 3.78, 5.82], "O41": [6.52, 9.47, 6.56], "O42": [0.54, 4.77, 10.27], "O43": [11.07, 10.39, 7.67], "O44": [6.29, 0.84, 3.87], "O45": [3.74, 2.68, 10.6], "O46": [1.04, 10.4, 5.82], "O47": [3.45, 1.93, 0.84], "O48": [1.85, 7.15, 0.04], "O49": [6.03, 10.06, 9.38], "O50": [10.93, 2.6, 11.46], "O51": [3.94, 6.44, 6.24], "O52": [4.9, 3.08, 2.72], "O53": [6.54, 3.3, 4.79], "O54": [8.67, 6.76, 9.83], "O55": [5.05, 7.75, 4.2], "O56": [4.21, 10.77, 7.48], "O57": [4.13, 5.55, 2.65], "O58": [2.5, 7.72, 3.89], "O59": [6.91, 4.81, 9.49], "O60": [3.84, 7.98, 10.49], "O61": [1.45, 7.14, 9.38], "O62": [10.05, 4.32, 8.85], "O63": [6.67, 6.88, 2.59], "O64": [2.94, 1.52, 7.27], "O65": [0.37, 8.28, 2.51], "O66": [1.61, 5.4, 5.06], "O67": [11.09, 0.78, 5.24], "Te68": [2.08, 4.7, 6.76], "Te69": [0.09, 4.82, 0.13], "Te70": [6.03, 10.66, 1.96], "Te71": [0.67, 7.16, 4.13], "Te72": [8.23, 6.32, 1.64], "Te73": [4.78, 7.26, 2.29], "Te74": [3.58, 8.12, 5.48], "Te75": [1.05, 1.15, 6.46], "Te76": [11.56, 5.77, 9.03], "Te77": [0.85, 9.36, 7.4], "Te78": [3.68, 0.81, 11.28], "Te79": [3.72, 3.85, 1.44], "Te80": [10.1, 9.98, 2.67], "Te81": [9.26, 0.92, 5.47], "Te82": [10.19, 2.45, 8.7], "Te83": [7.76, 8.7, 4.92], "Te84": [10.34, 1.6, 0.57], "Te85": [5.13, 3.48, 9.51], "Te86": [4.66, 0.97, 6.77], "Te87": [5.34, 4.9, 5.34], "Te88": [9.64, 9.16, 7.8], "Te89": [7.59, 5.99, 8.17], "Te90": [9.02, 4.38, 4.88], "Te91": [9.47, 8.36, -1.06], "Te92": [6.72, 2.46, 2.99], "Te93": [8.04, -0.22, 10.44], "Te94": [0.83, -0.55, 11.47], "Te95": [0.47, 3.98, 3.51], "Te96": [8.08, 3.63, 11.23], "Te97": [1.73, 9.13, 1.4], "Te98": [5.32, 9.12, 7.94], "Te99": [5.81, 7.73, 11.31], "Te100": [2.72, 6.45, 10.64], "Te101": [3.21, 0.54, 3.6], "N102": [6.24, 4.85, 7.01]}}, "gap_in_hse06_ev": 3.9, "gap_in_r2scan_ev": 3.06, "levels": [{"charges": "+1/0", "above_valence_edge_in_hse06_ev": 2.02, "below_conduction_edge_in_hse06_ev": 1.88, "above_valence_edge_in_r2scan_ev": 1.41}, {"charges": "0/−1", "above_valence_edge_in_hse06_ev": 0.98, "below_conduction_edge_in_hse06_ev": 2.91, "above_valence_edge_in_r2scan_ev": 0.55}, {"charges": "+1/−1", "above_valence_edge_in_hse06_ev": 1.5, "below_conduction_edge_in_hse06_ev": 2.4, "above_valence_edge_in_r2scan_ev": 0.98}], "vertical_levels": [{"from_charge": "+1", "to_charge": "0", "above_valence_edge_in_hse06_ev": 3.53, "below_conduction_edge_in_hse06_ev": 0.37}, {"from_charge": "0", "to_charge": "+1", "above_valence_edge_in_hse06_ev": -0.16, "below_conduction_edge_in_hse06_ev": 4.05, "notes_on_hse06": ["Here it lies within the valence band."]}, {"from_charge": "0", "to_charge": "−1", "above_valence_edge_in_hse06_ev": 2.36, "below_conduction_edge_in_hse06_ev": 1.53}, {"from_charge": "−1", "to_charge": "0", "above_valence_edge_in_hse06_ev": 0.09, "below_conduction_edge_in_hse06_ev": 3.8}], "u_by_charge_in_hse06_ev": {"0": -1.03}, "states_in_hse06": [{"charge": "+1", "unpaired_electrons": 0, "carriers": "on or beside the defect", "lowest_of_the_charges_tried_at_fermi_levels": "below 1.50 eV", "formation_energy_in_hse06_ev": 2.67, "formation_energy_in_r2scan_ev": 3.18, "correction_included_in_hse06_ev": 0.03, "bonds_of_the_added_N": "Te at 1.98, Te at 2.01, Te at 2.24 Å", "other_minima": [{"uncorrected_energy_over_this_in_hse06_ev": 0.19, "unpaired_electrons": 0}], "unpaired_electrons_tried_in_either_method": [0, 2], "starts": {"HSE06": 2, "r²SCAN": 18}, "largest_force_ev_per_angstrom": 0.028, "relaxed_positions_of_atoms_that_moved_over_0.15_angstrom": {"O9": [10.31, 5.57, 0.21], "O10": [5.04, 6.47, 0.31], "O11": [6.2, 3.03, 10.78], "O12": [9.59, 10.13, 1.01], "O14": [7.76, 7.46, 0.17], "O15": [1.65, 10.46, 2.76], "O20": [7.38, 4.81, 0.87], "O22": [0.5, 9.76, 0.31], "O23": [8.35, 2.33, 0.27], "O24": [11.35, 3.36, 1.87], "O25": [8.99, 2.55, 4.36], "O26": [5.49, 0.64, 0.52], "O27": [0.39, 1.15, 0.42], "O29": [0.16, 5.3, 7.53], "O31": [8.15, 4.93, 3.51], "O32": [2.09, 0.84, 10.35], "O33": [6.41, 7.45, 8.35], "O34": [2.62, 11.09, -0.32], "O36": [5.33, 9.16, 0.33], "O40": [3.8, 3.86, 5.92], "O42": [0.28, 4.79, 10.39], "O44": [6.27, 0.99, 3.27], "O45": [4.03, 4.46, 9.43], "O47": [3.33, 2.56, 0.18], "O48": [1.65, 7.24, 0.07], "O50": [10.75, 2.61, 11.54], "O52": [4.92, 3.01, 2.22], "O53": [6.15, 3.2, 4.76], "O54": [8.73, 6.89, 9.78], "O57": [4.32, 5.46, 2.87], "O59": [6.92, 5.1, 9.65], "O60": [3.8, 7.6, 10.51], "O61": [1.46, 6.91, 9.37], "O62": [9.89, 4.4, 8.86], "Te69": [-0.09, 4.79, 0.24], "Te70": [5.85, 10.8, 1.44], "Te79": [3.62, 4.1, 1.43], "Te85": [5.63, 3.78, 9.02], "Te87": [5.29, 4.93, 5.6], "Te89": [7.69, 6.14, 8.19], "Te92": [6.67, 2.79, 3.0], "Te94": [1.02, -0.48, 11.37], "Te96": [8.0, 3.49, 11.37], "Te97": [1.76, 8.95, 1.4], "Te99": [5.66, 7.41, 11.32], "Te100": [2.54, 6.2, 10.76], "N102": [6.25, 4.66, 7.32]}}, {"charge": "0", "unpaired_electrons": 1, "carriers": "on or beside the defect", "formation_energy_in_hse06_ev": 4.68, "formation_energy_in_r2scan_ev": 4.59, "bonds_of_the_added_N": "Te at 1.99, Te at 2.16 Å", "atoms_with_most_spin": [{"atom": "N102", "spin": 0.92}], "other_minima": [{"uncorrected_energy_over_this_in_hse06_ev": 0.12, "unpaired_electrons": 1}], "unpaired_electrons_tried_in_either_method": [1], "starts": {"HSE06": 2, "r²SCAN": 17}, "largest_force_ev_per_angstrom": 0.011, "relaxed_positions_of_atoms_that_moved_over_0.15_angstrom": {"O40": [3.76, 3.8, 5.64], "Te87": [5.24, 4.89, 5.21], "N102": [6.01, 4.86, 7.05]}}, {"charge": "−1", "unpaired_electrons": 0, "lowest_of_the_charges_tried_at_fermi_levels": "above 1.50 eV", "formation_energy_in_hse06_ev": 5.67, "formation_energy_in_r2scan_ev": 5.14, "correction_included_in_hse06_ev": 0.04, "bonds_of_the_added_N": "Te at 1.90, Te at 1.95 Å", "other_minima": [{"uncorrected_energy_over_this_in_hse06_ev": 0.19, "unpaired_electrons": 0}], "unpaired_electrons_tried_in_either_method": [0], "starts": {"HSE06": 2, "r²SCAN": 9}, "largest_force_ev_per_angstrom": 0.039, "relaxed_positions_of_atoms_that_moved_over_0.15_angstrom": {"O12": [9.43, 10.2, 1.08], "O40": [3.81, 3.82, 5.71], "Te89": [7.41, 5.86, 7.99], "N102": [6.11, 4.73, 7.08]}}]}